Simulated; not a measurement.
{"subject": "A step of wet etching: the Ge–Si bond of GeH(SiH₃)₂–SiH₃, attacked in water by water, helped by NH₃, with 3 further water molecules", "context": "The cluster is a free molecule that stands for one site of SiGe, with no lattice to hold it. The etchant is met in ammonia and the SC-1 clean. Clusters and etchants are crossed systematically, so this needn't be a workable etch, and one step's rate isn't a film's etch rate.", "cluster_smiles": "[SiH3][GeH:1]([SiH3])[SiH3:2]", "etchant_smiles": "[OH2:3].N", "numbered_atoms": "1 is the centre, 2 leaves it, and 3 or an atom like it attacks. Protons on N, O, S and halogens are free to move, so the names are of the starting forms.", "total_charge": 0, "method": {"search": "A learned potential (OrbMol-v2), with a correction for the solvent that we fitted to DFT, searched at random for the complexes, intermediates and saddles, with protons passing directly or by way of the other molecules. It kept only paths on which the named etchant breaks the named bond, though a water may bind the centre too, and which leave the cluster's other bonds whole. So an attack by another of the molecules, on another bond or on a capping group may be faster. Most of that search ran on a quicker network that we taught to copy the potential, which then refined the lowest. All structures are closed shells, so no path by way of radicals, or of the solid's own electrons and holes, was searched.", "structures_and_vibrations": "B3LYP-D4 in PySCF, in a C-PCM continuum of water with SMD's radii (but at least 2 Å for metals), then converged the lowest candidates, followed each saddle downhill to both its ends by relaxations in short steps, and gave the vibrations, by differences of its forces. Its basis is def2-SVP on H to F, and def2-TZVP on heavier atoms without the main groups' f functions, with diffuse functions on N, chalcogens and halogens. Every structure, vibration and energy here is from DFT or beyond. ", "energies": "Final energies are single points by PySCF, in the def2-TZVPD basis with density fitting, in SMD's continuum of water at 25 °C, with SMD18's radii for Br and I and at least 2 Å for each metal. Elements past Kr have def2's scalar-relativistic core potentials, and there is no other relativity, no spin–orbit coupling and no counterpoise correction. The second continuum is C-PCM, with 1.2 times the van der Waals radii (1.32 Å for H, and at least 2.4 Å for metals) and no surface tensions. The values in a vacuum are on the same structures. There most ions with two or more negative charges don't bind their last electrons, which only the basis holds in. CCSD(T) is a composite estimate of its basis limit in a vacuum, with ωB97M-V's solvation energy added: Hartree–Fock in quadruple zeta, MP2's correlation extrapolated from triple and quadruple zeta (both by PySCF), and Psi4's DLPNO-CCSD(T) less its local MP2 in triple zeta, with its normal cut-offs, but for a tight one on pairs and looser ones on triples. The bases are jun-cc-pV(n+d)Z for H, B to F and Al to Cl, cc-pwCVnZ for the d block, and aug-cc-pwCVnZ less its highest diffuse shell for the heavier p block, with core potentials from Cu on. The d block's outer cores and the heavier p block's d shells are correlated, and other cores are frozen. On 14 small reactions of ours, the local approximation was 0.014 eV (0.6% of their mean size) from canonical CCSD(T) on average, and at most 0.04 eV (3%), and bound every complex a little too weakly.", "charges_and_bond_orders": "Charges, Wiberg's bond orders (both in intrinsic atomic orbitals) and frontier levels are ωB97M-V's in SMD. Atoms are numbered by their lines in that point's own structure, and angles are in degrees.", "free_energies": "A free energy adds to each method's energy the zero-point and thermal terms of a rigid rotor and harmonic oscillator, with Grimme's free-rotor entropy for soft modes, at 1 mol/L. Each state is the lowest arrangement that was found for it, with no symmetry number or entropy of conformers, so values are for one bond. Changes of conformer and of hydrogen bonds, the moves of protons away from an intermediate's centre or within the reactants' and products' complexes, and a metal's uptake of water are all taken to be fast.", "barriers_and_rates": "The barrier is the largest rise in free energy along the path, from the separate reactants, their complex, or any intermediate that is reached before that rise's top. B3LYP-D4, with estimated thermal terms, judges which minima off the path are so reached. But where such a minimum seemed deep enough to raise the barrier, and its way in lay within about 30 kJ/mol of that top, ωB97M-V at 25 °C settles it for all methods. Every method's barrier is along the path that is lowest by ωB97M-V, which needn't be its own lowest. Rates are Eyring's, with no tunnelling or recrossing. The continuum is that of pure water at 25 °C at every temperature, which is a rough stand-in for a hot or concentrated bath, and its own entropy is counted in the energy. Bringing molecules together costs a gas's entropy here, so a barrier from the separate reactants probably grows too fast with temperature, by roughly 15 kJ/mol in 100 K, and these rates give no reliable activation energy."}, "known_errors": "These calculations missed their check against measurements, in every method. On 31 measured rates of molecules in water, ωB97M-V's barriers are 13 kJ/mol (17%) off on average, which is over a hundredfold in rate. It orders 49 of 53 clearly different pairs of molecules' rates rightly, but its differences are about as far off as the measured ones are large. Against 19 etch rates of Si, Ge and their compounds, each taken as one site's barrier, it's 27 kJ/mol (30%) off, and orders only 16 of 21 clear pairs rightly, so it doesn't predict selectivities. Its 22 activation energies are 30 kJ/mol (51%) too low on average. No molecule tested an oxidation, fluoride's attack on Si, or any bond of Si or Ge but Si–O, and nothing tested HfO₂, ZrO₂, a low-k film or any III–V compound but AlN. For bonds of Ge, ωB97M-V rightly makes SiGe slower than Si in TMAH, but with a barrier 40 kJ/mol (46%) too high. That of Ge in H₂O₂ is 57 (83%) too high, which wrongly makes it slower than Si there, though it really etches far faster. Water's own path also runs in such a bath, so a barrier above water's doesn't mean that this etchant slows the step. In our own tests, three new searches in place of the one, with an earlier and less thorough way of following them up, moved 102 barriers by 4 kJ/mol (6%) on average, 13 of them by over 10, and by at most 26. Converging and vibrating the structures again in a triple-zeta basis on every atom moved 21 smaller cases' barriers by 1.2 kJ/mol (1.4%) on average, and by at most 4. The forces leave out the grid's response. Adding it, on a finer grid, moved 34 structures' free energies by 0.3 kJ/mol on average (0.4% of a typical barrier), and by at most 3.", "separate_reactants": {"about": "The zero of every level is the cluster alone at 1 mol/L, and the etchant together with its waters at 1 mol/L, each in the continuum.", "cluster": {"centre": "Ge2", "centre's_charge": -0.13, "centre's_neighbours": [{"atoms": "Ge2–Si4", "group": "SiH₃, which leaves", "length_ang": 2.391, "bond_order": 0.99, "charge": 0.45}, {"atoms": "Ge2–Si1", "group": "SiH₃", "length_ang": 2.391, "bond_order": 0.99, "charge": 0.45, "angle_from_the_leaving_atom": 110}, {"atoms": "Ge2–Si3", "group": "SiH₃", "length_ang": 2.391, "bond_order": 0.99, "charge": 0.45, "angle_from_the_leaving_atom": 110}, {"atoms": "Ge2–H8", "group": "H", "length_ang": 1.547, "bond_order": 0.97, "charge": -0.05, "angle_from_the_leaving_atom": 108}], "highest_filled_eV": -9.609, "lowest_empty_eV": 1.008}, "etchant_with_its_waters": {"molecules": "NH₃ + 4 H₂O", "highest_filled_eV": -10.638, "imaginary_modes_counted_as_real_per_cm": ["34i"]}}, "mechanism": "direct: no adduct of the new group was found to lie on the path", "lowest_path_found": [{"point": "the reactants' complex", "molecules": "GeSi₃H₁₀ + NH₃ + 4 H₂O", "free_energy_at_25_C_kJ_per_mol": {"ωB97M-V": 25.9, "PBE0-D3(BJ)": 24.4, "r²SCAN-D4": 25.0, "LC-ωPBE-D3(BJ)": 23.7, "ωB97M-V in C-PCM": 34.5}, "energy_without_thermal_terms_by_ωB97M-V_kJ_per_mol": -26.7, "centre": "Ge2", "centre's_charge": -0.13, "centre's_neighbours": [{"atoms": "Ge2–Si4", "group": "SiH₃, which leaves", "length_ang": 2.39, "bond_order": 0.99, "charge": 0.44}, {"atoms": "Ge2–Si1", "group": "SiH₃", "length_ang": 2.391, "bond_order": 0.99, "charge": 0.44, "angle_from_the_leaving_atom": 110}, {"atoms": "Ge2–Si3", "group": "SiH₃", "length_ang": 2.39, "bond_order": 0.99, "charge": 0.44, "angle_from_the_leaving_atom": 110}, {"atoms": "Ge2–H13", "group": "H", "length_ang": 1.54, "bond_order": 0.96, "charge": -0.05, "angle_from_the_leaving_atom": 109}], "imaginary_modes_counted_as_real_per_cm": ["6i"]}, {"point": "saddle 1", "what": "Between the two ends of its descents, Ge2–O8 forms, Ge2–Si4 breaks and H27 moves from O8 to N6.", "unstable_mode_per_cm": "54i", "that_mode_mostly_changes": ["Ge2–Si4"], "free_energy_at_25_C_kJ_per_mol": {"ωB97M-V": 178.2, "PBE0-D3(BJ)": 166.0, "r²SCAN-D4": 165.2, "LC-ωPBE-D3(BJ)": 188.0, "ωB97M-V in C-PCM": 182.9}, "energy_without_thermal_terms_by_ωB97M-V_kJ_per_mol": 115.9, "centre": "Ge2", "centre's_charge": 0.34, "centre's_neighbours": [{"atoms": "Ge2–Si4", "group": "SiH₃, which leaves", "length_ang": 2.869, "bond_order": 0.49, "charge": -0.04}, {"atoms": "Ge2–Si1", "group": "SiH₃", "length_ang": 2.391, "bond_order": 0.97, "charge": 0.41, "angle_from_the_leaving_atom": 87}, {"atoms": "Ge2–Si3", "group": "SiH₃", "length_ang": 2.394, "bond_order": 0.96, "charge": 0.4, "angle_from_the_leaving_atom": 84}, {"atoms": "Ge2–O8", "group": "OH", "length_ang": 1.929, "bond_order": 0.56, "charge": -0.82, "hydrogen_bonds_accepted": 2, "angle_from_the_leaving_atom": 81}, {"atoms": "Ge2–H13", "group": "H", "length_ang": 1.612, "bond_order": 0.76, "charge": -0.21, "angle_from_the_leaving_atom": 166}]}, {"point": "intermediate 1", "what": "an intermediate with the bond broken and a new group on the centre", "molecules": "GeSi₂H₈O + SiH₃⁻ + NH₄⁺ + 3 H₂O", "free_energy_at_25_C_kJ_per_mol": {"ωB97M-V": 152.8, "PBE0-D3(BJ)": 148.5, "r²SCAN-D4": 147.5, "LC-ωPBE-D3(BJ)": 162.2, "ωB97M-V in C-PCM": 159.3}, "energy_without_thermal_terms_by_ωB97M-V_kJ_per_mol": 96.0, "centre": "Ge2", "centre's_charge": 0.46, "centre's_neighbours": [{"atoms": "Ge2–Si4", "group": "SiH₃, which leaves", "length_ang": 4.144, "bond_order": 0, "charge": -0.27}, {"atoms": "Ge2–Si1", "group": "SiH₃", "length_ang": 2.4, "bond_order": 0.97, "charge": 0.42, "angle_from_the_leaving_atom": 102}, {"atoms": "Ge2–Si3", "group": "SiH₃", "length_ang": 2.399, "bond_order": 0.97, "charge": 0.42, "angle_from_the_leaving_atom": 66}, {"atoms": "Ge2–O8", "group": "OH", "length_ang": 1.848, "bond_order": 0.71, "charge": -0.81, "hydrogen_bonds_accepted": 2, "angle_from_the_leaving_atom": 50}, {"atoms": "Ge2–H13", "group": "H", "length_ang": 1.544, "bond_order": 0.95, "charge": -0.08, "angle_from_the_leaving_atom": 142}], "imaginary_modes_counted_as_real_per_cm": ["11i"]}, {"point": "saddle 2", "what": "Between the two ends of its descents, H28 moves from O8 to Si4.", "unstable_mode_per_cm": "1158i", "that_mode_mostly_changes": ["O8–H28", "Si4–H28"], "free_energy_at_25_C_kJ_per_mol": {"ωB97M-V": 164.1, "PBE0-D3(BJ)": 151.5, "r²SCAN-D4": 143.4, "LC-ωPBE-D3(BJ)": 166.4, "ωB97M-V in C-PCM": 166.6}, "energy_without_thermal_terms_by_ωB97M-V_kJ_per_mol": 118.4, "centre": "Ge2", "centre's_charge": 0.46, "centre's_neighbours": [{"atoms": "Ge2–Si4", "group": "SiH₃, which leaves", "length_ang": 4.101, "bond_order": 0, "charge": 0.01}, {"atoms": "Ge2–Si1", "group": "SiH₃", "length_ang": 2.398, "bond_order": 0.97, "charge": 0.41, "angle_from_the_leaving_atom": 141}, {"atoms": "Ge2–Si3", "group": "SiH₃", "length_ang": 2.403, "bond_order": 0.97, "charge": 0.4, "angle_from_the_leaving_atom": 68}, {"atoms": "Ge2–O8", "group": "OH", "length_ang": 1.817, "bond_order": 0.79, "charge": -0.88, "hydrogen_bonds_accepted": 2, "angle_from_the_leaving_atom": 44}, {"atoms": "Ge2–H13", "group": "H", "length_ang": 1.552, "bond_order": 0.93, "charge": -0.1, "angle_from_the_leaving_atom": 105}], "other_changing_bonds": [{"atoms": "Si4–H28", "length_ang": 1.832, "bond_order": 0.56}, {"atoms": "O8–H28", "length_ang": 1.246, "bond_order": 0.39}]}, {"point": "the products' complex", "molecules": "GeSi₂H₈O + SiH₄ + NH₃ + 3 H₂O", "free_energy_at_25_C_kJ_per_mol": {"ωB97M-V": 39.4, "PBE0-D3(BJ)": 52.5, "r²SCAN-D4": 43.4, "LC-ωPBE-D3(BJ)": 44.9, "ωB97M-V in C-PCM": 46.9}, "energy_without_thermal_terms_by_ωB97M-V_kJ_per_mol": -4.5, "centre": "Ge2", "centre's_charge": 0.47, "centre's_neighbours": [{"atoms": "Ge2–Si4", "group": "SiH₄, which leaves", "length_ang": 4.149, "bond_order": 0, "charge": 0.57}, {"atoms": "Ge2–Si1", "group": "SiH₃", "length_ang": 2.4, "bond_order": 0.97, "charge": 0.43}, {"atoms": "Ge2–Si3", "group": "SiH₃", "length_ang": 2.394, "bond_order": 0.98, "charge": 0.43}, {"atoms": "Ge2–O8", "group": "OH", "length_ang": 1.84, "bond_order": 0.73, "charge": -0.82, "hydrogen_bonds_accepted": 2}, {"atoms": "Ge2–H13", "group": "H", "length_ang": 1.548, "bond_order": 0.93, "charge": -0.09}]}], "barrier": {"at_25_C_kJ_per_mol": {"ωB97M-V": 178.2, "PBE0-D3(BJ)": 166.0, "r²SCAN-D4": 165.2, "LC-ωPBE-D3(BJ)": 188.0, "ωB97M-V in C-PCM": 182.9}, "range_over_the_methods_kJ_per_mol": 22.8, "that_range_as_percent_of_ωB97M-V's_barrier": 13, "by_ωB97M-V_it_runs": "from the separate reactants to saddle 1", "its_parts_by_ωB97M-V_kJ_per_mol": {"energy_in_a_vacuum": 139.8, "the_continuum": -23.9, "zero_point_energy": 6.3, "thermal_enthalpy": -1.4, "minus_T_times_entropy": 57.4}, "the_same_rise_by_the_structures'_B3LYP-D4_kJ_per_mol": 181.8}, "rates": [{"celsius": 25, "barrier_by_ωB97M-V_kJ_per_mol": 178.2, "log10_of_the_rate_per_second_with_1_mol_per_L_of_etchant": {"ωB97M-V": -18.4, "PBE0-D3(BJ)": -16.3, "r²SCAN-D4": -16.2, "LC-ωPBE-D3(BJ)": -20.1, "ωB97M-V in C-PCM": -19.3}, "log10_of_the_dilute_rate_constant_from_the_separate_reactants_by_ωB97M-V_L_per_mol_s": -18.4}, {"celsius": 80, "barrier_by_ωB97M-V_kJ_per_mol": 188.7, "log10_of_the_rate_per_second_with_1_mol_per_L_of_etchant": {"ωB97M-V": -15.0, "PBE0-D3(BJ)": -13.2, "r²SCAN-D4": -13.1, "LC-ωPBE-D3(BJ)": -16.5, "ωB97M-V in C-PCM": -15.7}}], "another_path": {"mechanism": "direct: no adduct of the new group was found to lie on the path", "points": ["the reactants' complex", {"point": "saddle 3", "what": "Between the two ends of its descents, Ge2–O7 forms, Ge2–Si4 breaks, H22 moves from N6 to O9, H26 moves from O7 to O5 and H29 moves from O9 to Si4.", "unstable_mode_per_cm": "1414i", "that_mode_mostly_changes": ["O9–H29", "Si4–H29"], "free_energy_at_25_C_kJ_per_mol": {"ωB97M-V": 179.7, "PBE0-D3(BJ)": 174.0, "r²SCAN-D4": 167.4, "LC-ωPBE-D3(BJ)": 181.6, "ωB97M-V in C-PCM": 191.9}, "energy_without_thermal_terms_by_ωB97M-V_kJ_per_mol": 139.1, "centre": "Ge2", "centre's_charge": 0.47, "centre's_neighbours": [{"atoms": "Ge2–Si4", "group": "SiH₃, which leaves", "length_ang": 4.053, "bond_order": 0, "charge": 0.06}, {"atoms": "Ge2–Si1", "group": "SiH₃", "length_ang": 2.403, "bond_order": 0.96, "charge": 0.41, "angle_from_the_leaving_atom": 69}, {"atoms": "Ge2–Si3", "group": "SiH₃", "length_ang": 2.402, "bond_order": 0.97, "charge": 0.43, "angle_from_the_leaving_atom": 70}, {"atoms": "Ge2–O7", "group": "OH", "length_ang": 1.862, "bond_order": 0.7, "charge": -0.84, "hydrogen_bonds_accepted": 1, "angle_from_the_leaving_atom": 170}, {"atoms": "Ge2–H13", "group": "H", "length_ang": 1.538, "bond_order": 0.95, "charge": -0.07, "angle_from_the_leaving_atom": 90}], "other_changing_bonds": [{"atoms": "Si4–H29", "length_ang": 1.788, "bond_order": 0.63}, {"atoms": "N6–H22", "length_ang": 1.093, "bond_order": 0.68}, {"atoms": "O9–H22", "length_ang": 1.557, "bond_order": 0.2}, {"atoms": "O9–H29", "length_ang": 1.323, "bond_order": 0.33}]}, "the products' complex"], "barrier_at_25_C_kJ_per_mol": {"ωB97M-V": 179.7, "PBE0-D3(BJ)": 174.0, "r²SCAN-D4": 167.4, "LC-ωPBE-D3(BJ)": 181.6, "ωB97M-V in C-PCM": 191.9}}, "net_reaction": {"about": "That bond's reaction with the neutral reagent, between separate molecules in the continuum with no explicit water, each at 1 mol/L but for water, which is pure. Against eight measured equilibria, ωB97M-V's net reactions are 28 kJ/mol (109%) too favourable for the four in which HF replaces a borate's OH, and 6 (47%) off on average for the rest.", "smiles": "O + [SiH3][GeH]([SiH3])[SiH3] >> [OH][GeH]([SiH3])[SiH3] + [SiH4]", "free_energy_at_25_C_kJ_per_mol": {"ωB97M-V": 6.5, "PBE0-D3(BJ)": 21.6, "r²SCAN-D4": 10.5, "LC-ωPBE-D3(BJ)": 16.8, "CCSD(T)": 15.1, "ωB97M-V in C-PCM": 6.5}, "energy_without_thermal_terms_by_ωB97M-V_kJ_per_mol": 24.3}, "other_saddles_or_held_points": {"about": "These are the structures' own B3LYP-D4 energies, with no thermal terms, above the reactants' complex. None is on the paths above.", "list": [{"between": ["the reactants' complex", "an adduct"], "is_a_saddle": true, "energy_kJ_per_mol": 131.7, "changing_bonds_ang": ["Ge–Si 2.58", "Ge–O 2.18"]}]}, "starts_in_the_search": 9403, "series": ["Ge–SiH₃, with H or SiH₃ on the centre, in which what changes is the number of SiH₃ groups on the centre", "GeH–SiH₃, with SiH₃ or GeH₃ on the centre, in which what changes is the number of GeH₃ groups on the centre", "MH with three M′H₃ groups, one of which leaves, in which what changes is the elements M and M′", "GeH(SiH₃)₂–SiH₃ with each etchant"], "structures_ang": {"the separate cluster": ["Si 1.517 1.681 0.146", "Ge -0.335 0.299 -0.470", "Si 0.434 -1.801 -1.315", "Si -1.781 -0.033 1.405", "H 1.044 3.000 0.644", "H 2.298 1.022 1.225", "H 2.415 1.908 -1.017", "H -1.134 1.016 -1.584", "H 1.203 -2.516 -0.263", "H -0.711 -2.656 -1.726", "H 1.320 -1.600 -2.492", "H -2.950 -0.870 1.029", "H -2.279 1.270 1.921", "H -1.041 -0.719 2.496"], "the reactants' complex": ["Si -2.647 0.986 -1.833", "Ge -1.196 -0.481 -0.625", "Si -2.192 -1.074 1.465", "Si -0.744 -2.445 -1.911", "O 2.939 -0.619 -0.724", "N 0.484 3.235 -0.272", "O 2.472 1.686 0.870", "O 1.224 0.150 2.719", "O 1.835 -2.120 1.309", "H -3.921 0.291 -2.155", "H -2.962 2.195 -1.027", "H -2.015 1.422 -3.106", "H 0.132 0.252 -0.362", "H -3.533 -1.669 1.225", "H -1.360 -2.073 2.185", "H -2.357 0.122 2.331", "H -2.018 -3.114 -2.283", "H -0.009 -2.102 -3.157", "H 0.079 -3.404 -1.127", "H 2.319 -0.582 -1.468", "H 2.511 -1.223 -0.068", "H -0.407 3.069 0.203", "H 0.652 4.243 -0.238", "H 0.338 2.995 -1.255", "H 1.762 2.247 0.434", "H 2.660 0.958 0.236", "H 1.695 0.232 3.562", "H 1.687 0.776 2.098", "H 1.554 -1.361 1.880", "H 1.017 -2.591 1.092"], "saddle 1": ["Si -1.614 0.552 -3.316", "Ge -0.661 0.402 -1.128", "Si -1.760 1.698 0.558", "Si -2.677 -1.552 -0.538", "O 1.709 1.389 2.746", "N 0.665 -1.143 2.158", "O 3.160 -1.101 -0.337", "O 0.476 -1.081 -0.650", "O 2.851 1.576 0.279", "H -3.087 0.724 -3.208", "H -1.354 -0.710 -4.062", "H -1.068 1.672 -4.138", "H 0.716 1.221 -1.307", "H -3.230 1.685 0.323", "H -1.303 3.118 0.621", "H -1.511 1.094 1.896", "H -2.533 -2.985 -1.010", "H -2.913 -1.756 0.943", "H -4.067 -1.212 -1.023", "H 2.178 1.517 1.880", "H 2.404 1.421 3.420", "H 1.284 -1.901 2.463", "H -0.263 -1.282 2.570", "H 1.056 -0.219 2.468", "H 2.191 -1.154 -0.548", "H 3.615 -1.254 -1.178", "H 0.588 -1.149 1.110", "H -0.010 -1.912 -0.791", "H 2.061 1.704 -0.283", "H 3.097 0.639 0.082"], "intermediate 1": ["Si -1.530 1.999 -1.299", "Ge -1.009 0.608 0.586", "Si -2.929 -0.282 1.714", "Si -2.154 -3.146 -0.745", "O 2.118 -1.361 1.545", "N 2.952 1.312 1.488", "O 2.628 2.105 -1.180", "O 0.008 -0.806 -0.033", "O 1.600 -0.224 -2.132", "H -2.522 3.031 -0.898", "H -0.316 2.677 -1.821", "H -2.117 1.160 -2.376", "H -0.054 1.312 1.573", "H -3.523 0.805 2.541", "H -2.542 -1.400 2.610", "H -3.956 -0.745 0.748", "H -1.753 -4.414 -1.495", "H -3.299 -2.731 -1.664", "H -3.002 -3.815 0.332", "H 1.324 -1.242 0.957", "H 2.704 -1.963 1.060", "H 2.829 1.658 0.503", "H 2.703 0.292 1.533", "H 2.333 1.838 2.113", "H 1.947 2.788 -1.281", "H 2.234 1.291 -1.590", "H 3.923 1.449 1.786", "H -0.613 -1.585 -0.262", "H 1.038 -0.133 -2.917", "H 0.979 -0.475 -1.397"], "saddle 2": ["Si -2.028 1.721 0.727", "Ge -0.783 1.059 -1.214", "Si -2.145 -0.063 -2.845", "Si 1.126 -2.195 -2.821", "O 0.090 -0.051 3.704", "N -0.021 -1.705 1.421", "O 2.623 1.004 0.500", "O 0.522 -0.081 -0.668", "O 1.564 2.043 2.767", "H -2.441 0.513 1.488", "H -3.248 2.470 0.325", "H -1.212 2.589 1.616", "H -0.093 2.292 -1.854", "H -3.323 0.790 -3.161", "H -2.638 -1.354 -2.299", "H -1.411 -0.327 -4.109", "H -0.014 -3.117 -3.192", "H 1.555 -1.695 -4.182", "H 2.223 -3.190 -2.513", "H 0.635 0.722 3.403", "H 0.571 -0.423 4.458", "H -0.949 -2.129 1.326", "H 0.173 -1.069 0.583", "H 0.020 -1.146 2.306", "H 3.005 1.655 -0.106", "H 1.838 0.610 0.008", "H 0.679 -2.453 1.456", "H 0.782 -0.927 -1.544", "H 0.942 2.740 2.508", "H 1.956 1.717 1.913"], "the products' complex": ["Si -2.111 -0.666 -2.593", "Ge -1.272 0.327 -0.576", "Si -2.493 -0.158 1.425", "Si 1.019 3.449 0.914", "O 1.403 -0.222 2.227", "N 2.129 0.360 -2.200", "O 0.396 -2.817 2.681", "O 0.394 -0.398 -0.286", "O 0.182 -3.108 -0.119", "H -3.393 -0.026 -2.986", "H -2.338 -2.119 -2.386", "H -1.121 -0.483 -3.686", "H -1.058 1.849 -0.766", "H -1.786 0.394 2.608", "H -2.639 -1.627 1.578", "H -3.842 0.457 1.328", "H 0.156 4.406 0.178", "H 0.182 2.606 1.800", "H 1.997 4.206 1.736", "H 0.900 0.469 2.683", "H 1.051 -0.217 1.298", "H 3.046 0.601 -1.817", "H 1.055 -0.115 -1.010", "H 1.791 1.189 -2.695", "H 0.299 -3.042 1.730", "H 0.749 -1.901 2.652", "H 2.284 -0.363 -2.907", "H 1.748 2.593 -0.051", "H 0.307 -2.131 -0.242", "H 0.966 -3.515 -0.517"], "saddle 3": ["Si -1.245 1.487 -0.696", "Ge -0.610 0.249 1.263", "Si 0.554 1.421 3.007", "Si 2.568 2.227 -0.291", "O -3.492 -1.809 0.099", "N 0.767 -1.626 -2.258", "O -2.204 -0.363 2.005", "O -1.332 -3.099 -1.010", "O 2.625 -0.875 -0.526", "H -0.205 1.391 -1.751", "H -1.474 2.913 -0.355", "H -2.512 0.910 -1.219", "H 0.059 -1.093 0.920", "H 0.226 0.775 4.306", "H 2.021 1.358 2.793", "H 0.119 2.839 3.054", "H 1.351 2.861 0.345", "H 3.688 2.862 0.500", "H 2.642 2.970 -1.605", "H -3.841 -1.168 -0.539", "H -2.106 -2.624 -0.615", "H 1.543 -1.321 -1.552", "H 0.407 -0.803 -2.751", "H 1.166 -2.265 -2.953", "H -2.747 0.361 2.355", "H -3.091 -1.257 0.818", "H -0.019 -2.109 -1.769", "H -0.961 -3.614 -0.278", "H 2.593 0.443 -0.412", "H 3.510 -1.042 -0.888"]}, "run_times": ["search by a learned potential (OrbMol-v2) plus a model of solvation (30 atoms): 985 s on 32 vCPUs (AMD EPYC).", "convergence of saddles, with the descents to their ends, by B3LYP-D4 in C-PCM water, in PySCF, 9 runs (30 atoms): 199 to 1,188 s each on 8 vCPUs (AMD EPYC, Intel Xeon).", "relaxation of the lowest candidates by B3LYP-D4 in C-PCM water, in PySCF, 3 runs (30 atoms): 556 to 629 s each on 8 vCPUs (AMD EPYC, Intel Xeon).", "vibrations by B3LYP-D4 in C-PCM water, in PySCF, 6 runs (30 atoms): 474 to 692 s each on 32 vCPUs (AMD EPYC).", "def2-TZVPD single points in PySCF, in four functionals in SMD water, and in ωB97M-V also in C-PCM and a vacuum, 12 runs (3 to 30 atoms): 18 to 1,486 s each on 4 vCPUs (AMD EPYC, Intel Xeon).", "search by a learned potential (OrbMol-v2) plus a model of solvation, 3 runs (12 to 16 atoms): 15 to 433 s each on 16 vCPUs (AMD EPYC).", "relaxation of the lowest candidates by B3LYP-D4 in C-PCM water, in PySCF, 5 runs (3 to 16 atoms): 15 to 155 s each on 4 vCPUs (AMD EPYC).", "vibrations by B3LYP-D4 in C-PCM water, in PySCF (14 atoms): 105 s on 16 vCPUs (AMD EPYC).", "vibrations by B3LYP-D4 in C-PCM water, in PySCF, 4 runs (3 to 16 atoms): 7 to 267 s each on 4 vCPUs (AMD EPYC).", "search by a learned potential (OrbMol-v2) plus a model of solvation, 2 runs (3 to 5 atoms): 10 to 16 s each on 4 vCPUs (AMD EPYC)."]}